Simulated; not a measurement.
{"formula": "Cd2OS", "space_group": "Cmc2_1", "property": "second-order optical susceptibility", "method": {"name": "r²SCAN perturbation theory to third order, for the electrons at low frequency with the ions held", "program": "The DFT code, with our own scripts for the figures over directions", "known_error": "The error of these figures isn't known, since our tests against measurement counted no such run."}, "notes": ["The response has local fields but no excitons, and keeps r²SCAN's own gap, which is about 0.5 eV on its k-mesh, though a mesh can miss the band edges.", "The remaining notes are on the crystal's structure and ground state.", "The gap of an oxide of Zn, Cd, In or tetravalent Sn in r²SCAN is often half the real one."], "caution": "Some of these results are doubtful; see the notes after them.", "structure": {"cell": {"a": 3.66, "b": 13.643, "c": 6.087}, "sites": [["Cd", "4a", 0, 0.0644, 0], ["Cd", "4a", 0, 0.3306, 0.0594], ["O", "4a", 0, 0.0795, 0.6419], ["S", "4a", 0, 0.3188, 0.6351]], "relaxed_in": "r²SCAN", "starting_structure": "a calculated one from the Open Quantum Materials Database"}, "values": {"powder_d_pm_per_V": null, "largest_d_with_pump_and_harmonic_polarised_alike_pm_per_V": null}, "ground_state": {"method": "r²SCAN", "program": "dft", "energy_above_hull_meV_per_atom": 94, "magnetic_order": "none"}, "notes_on_the_results": {"notes": ["This run failed a check, so its figures are only in these notes, as calculated, and aren't given as values. In r²SCAN the least direct gap is only 0.59 eV, under our limit of 0.7 eV, below which a response of third order depends strongly on the gap, and may not be converged.", "d = χ⁽²⁾/2 in pm/V, with x, y and z along a, b and c: d₃₃ = +35.8, d₃₁ = −3.63, d₃₂ = −0.23, and symmetry gives the rest.", "Kurtz and Perry's root mean square over orientations, as for a powder, is 14.8 pm/V. With the pump and its harmonic polarised alike, d reaches 35.8 pm/V, along c.", "The electrons' refractive index at low frequency is 2.584 for light polarised along a, 2.514 along b and 2.481 along c. Miller's ratio, the powder's d over the cube of the mean susceptibility of 5.38, is 0.095 pm/V. The run bounds its own numerical error at 0.18 pm/V in an entry of d.", "The remaining notes are on the crystal's structure and ground state.", "Another structure of this formula, one from Alexandria in space group I-42d, lies 22 meV per atom below the crystal."]}, "run_times": {"this_property": ["r²SCAN DFPT Raman tensors and χ⁽²⁾ with their ground state (8 atoms, 196 k-points, 847-point k-mesh for the density and further k-points of its own for the field's response): 7.7 min on 16 vCPUs (Intel Xeon)."]}}